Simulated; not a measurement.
{"formula": "Li7Nb8O24", "space_group": "P1", "property": "spontaneous polarisation and its reversal", "method": {"name": "r²SCAN, by the Berry phase along a path from a relaxed non-polar structure, at 0 K", "program": "The DFT code, with our own scripts for that structure, the path, the branch and the barrier", "known_error": "The error of these figures isn't known, since our tests against measurement counted no such run."}, "notes": ["Of five far references that were found, DFT was given only the two that a learned potential, PET-OMat, chose after relaxing each itself. No value here is the potential's.", "References were sought only in the crystal's primitive cell. An antipolar order that needs a larger cell wasn't tried, and could lie far lower, even below the crystal.", "The search can miss a real ferroelectric, as in our tests it did NaNO₂, which reverses by turning its groups.", "The remaining notes are on the crystal's structure and ground state.", "Where the moments lie on non-metals, the gap in r²SCAN can be far narrower than a hybrid functional's.", "r²SCAN can choose the wrong magnetic order, or give one to a crystal that really has none."], "caution": "Some of these results are doubtful; see the notes after them.", "values": {"spontaneous_polarisation_μC_per_cm2": null, "switching_barrier_upper_bound_meV_per_atom": null, "polar_well_depth_upper_bound_meV_per_atom": null, "ideal_switching_field_upper_bound_MV_per_cm": null}, "structure": {"cell": {"a": 5.183, "b": 8.87, "c": 9.72, "alpha": 107.27, "beta": 89.76, "gamma": 90.25}, "sites": [["Li", "1a", 0, 0, 0], ["Li", "1a", -0.0021, 0.2442, 0.7567], ["Li", "1a", 0.4735, 0.7455, 0.7362], ["Li", "1a", 0.4922, 0.9893, 0.4986], ["Li", "1a", 0.4891, 0.2464, 0.245], ["Li", "1a", 0.9939, 0.7473, 0.2522], ["Li", "1a", 0.9964, 0.4981, 0.49], ["Nb", "1a", 0.495, 0.106, 0.8264], ["Nb", "1a", 0.4798, 0.3493, 0.5738], ["Nb", "1a", 0.4939, 0.6035, 0.3222], ["Nb", "1a", 0.4948, 0.8585, 0.0823], ["Nb", "1a", 0.9579, 0.6057, 0.8154], ["Nb", "1a", 0.9926, 0.1098, 0.3259], ["Nb", "1a", 0.988, 0.8565, 0.5731], ["Nb", "1a", 0.9908, 0.3619, 0.0795], ["O", "1a", 0.1114, 0.7092, 0.6653], ["O", "1a", 0.1197, 0.2137, 0.1725], ["O", "1a", 0.1768, 0.9093, 0.1754], ["O", "1a", 0.1741, 0.4081, 0.6724], ["O", "1a", 0.1781, 0.5379, 0.1805], ["O", "1a", 0.1859, 0.032, 0.6698], ["O", "1a", 0.2836, 0.2675, 0.9221], ["O", "1a", 0.3119, 0.6811, 0.9094], ["O", "1a", 0.2986, 0.7824, 0.4217], ["O", "1a", 0.3161, 0.1592, 0.4238], ["O", "1a", 0.3712, 0.4624, 0.4226], ["O", "1a", 0.3654, 0.9529, 0.9194], ["O", "1a", 0.6175, 0.2144, 0.6744], ["O", "1a", 0.6215, 0.718, 0.1745], ["O", "1a", 0.67, 0.9064, 0.6691], ["O", "1a", 0.6774, 0.4064, 0.1778], ["O", "1a", 0.6795, 0.5371, 0.6735], ["O", "1a", 0.6878, 0.0397, 0.1752], ["O", "1a", 0.8057, 0.7894, 0.9265], ["O", "1a", 0.8058, 0.2869, 0.4268], ["O", "1a", 0.8042, 0.1597, 0.9252], ["O", "1a", 0.8092, 0.6597, 0.4202], ["O", "1a", 0.868, 0.9646, 0.4202], ["O", "1a", 0.9029, 0.4663, 0.9209]], "relaxed_in": "r²SCAN", "starting_structure": "a calculated one from the Materials Project"}, "ground_state": {"method": "r²SCAN", "program": "dft", "energy_above_hull_meV_per_atom": 42, "magnetic_order": "ferromagnetic", "kind_of_order_is_decided_in_this_method": false}, "notes_on_the_results": {"notes": ["This run failed a check, so its figures are only in these notes, as calculated, and aren't given as values. The route that was found is so long and so high that it says little of the crystal's own polarisation.", "The polarisation came out as 45.6 μC/cm², along [−1 0.58 0.96]. The polarisation is the change from the reference, a non-polar structure halfway to the reversed crystal, on the one branch that the Berry phase follows over 11 points of a path from there to the crystal, which are interpolated and not relaxed. It is the charge that this route carries, and one that moves other atoms, or turns whole molecules, can give another size or the opposite sign.", "Relaxed with its symmetry held, the reference has space group P-1, and came out 107 meV per atom above the crystal.", "With its own axes and origin, it has a = 5.547 Å, b = 9.133 Å, c = 9.514 Å, alpha = 104.94°, beta = 97.42° and gamma = 95.24°, with Li at 1a (0, 0, 0), Li at 2i (0.2436, 0.3419, 0.8702), Li at 2i (0.2509, 0.9001, 0.4193), Li at 2i (0.4004, 0.6204, 0.6595), Nb at 2i (0.1283, 0.513, 0.3168), Nb at 2i (0.2385, 0.7055, 0.0114), Nb at 2i (0.2615, 0.2345, 0.4954), Nb at 2i (0.2817, 0.9814, 0.7521), O at 1e (0.5, 0.5, 0), O at 1g (0, 0.5, 0.5), O at 2i (0.0191, 0.2013, 0.9313), O at 2i (0.0208, 0.2795, 0.6208), O at 2i (0.0451, 0.0502, 0.3502), O at 2i (0.1772, 0.568, 0.1361), O at 2i (0.1922, 0.5912, 0.8036), O at 2i (0.2353, 0.3238, 0.3153), O at 2i (0.2554, 0.8988, 0.9062), O at 2i (0.3881, 0.0983, 0.5869), O at 2i (0.4237, 0.8332, 0.6384), O at 2i (0.4751, 0.1787, 0.8696) and O at 2i (0.4757, 0.6012, 0.4058).", "From the reference to the crystal, the crystal's sites move along the polarisation by Li1 +0.39, Li2 −1.23, Li3 +0.58, Li4 −0.13, Li5 +0.12, Li6 +1.15, Li7 +0.81, Nb1 +0.17, Nb2 +0.08, Nb3 +0.13, Nb4 −0.02, Nb5 +0.11, Nb6 +0.10, Nb7 +0.32, Nb8 +0.23, O1 −0.68, O2 −0.40, O3 −0.14, O4 −0.05, O5 +0.08, O6 +0.75, O7 −0.10, O8 +0.21, O9 0.00, O10 −0.21, O11 +0.18, O12 +0.39, O13 −0.69, O14 +0.16, O15 +0.03, O16 +0.20, O17 −0.40, O18 +0.04, O19 −0.18, O20 −0.30, O21 +0.25, O22 −0.23, O23 +0.71 and O24 +0.40 Å, measured from the mean of the O atoms. The largest shift in any direction is 1.92 Å, of O.", "Barrier to reversal: at most 232 meV per atom, at 47% of the way from the crystal to the reference. The points between the two are interpolated and not relaxed, so the hump may be far smaller or absent on a better path, and another route could be easier. Without the hump, the barrier would be the reference's own height.", "Ideal switching field: at most 218 MV/cm, from the path's steepest slope of the energy against the polarisation, with the whole crystal turning over at once. Real crystals switch at far lower fields, by moving the walls between domains, if they don't break down first.", "The path has a gap at every point that was calculated, and the reference's is 2.22 eV.", "The search found only far references, which take a large shear, or a shift of over 1.2 Å for some atom or 0.56 Å as a root mean square. A real crystal may well not switch by so long a route.", "The remaining notes are on the crystal's structure and ground state.", "The crystal's relaxation moved far from the starting structure.", "The magnetic order is undecided, since the lowest states are too close to rank with confidence."]}, "run_times": {"this_property": ["The learned potential PET-OMat, screening of polarisation-switching paths (39 atoms, 5 paths): 42 s on 4 vCPUs (Intel Xeon).", "r²SCAN relaxation, 4 runs (39 atoms, spin-polarised): from 37 s (54 k-points, 2 steps) to 5.3 min (48 k-points, 29 steps) on 16 vCPUs (AMD EPYC), summing to 10 min.", "r²SCAN single point, 2 runs (39 atoms, 96 k-points, spin-polarised): 48 to 53 s each on 16 vCPUs (AMD EPYC).", "r²SCAN single point with band energies, 3 runs (39 atoms, 96 k-points, spin-polarised): from 63 s (bands at 15 k-points) to 69 s (bands at 70 k-points) on 16 vCPUs (AMD EPYC), summing to 3.3 min.", "r²SCAN single point with Berry-phase polarisation, 11 runs (39 atoms, 45 k-points, spin-polarised): 25 to 57 s each on 16 vCPUs (AMD EPYC), summing to 8.0 min.", "Together these used 6.2 vCPU-hours."]}}